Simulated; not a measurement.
{"formula": "CeMoO4Cl", "space_group": "Pc", "property": "the gap in a hybrid made for molecules, with unscreened exchange at long range", "method": {"name": "a long-range corrected hybrid, starting from the crystal as relaxed in r²SCAN+U (U = 1 eV on Ce and 2.7 eV on Mo)", "program": "dft", "settings": {"hybrid": "LC-wPBE"}, "run_in": "LC-ωPBE", "as_run": ["The DFT code calculated the crystal as relaxed in r²SCAN+U, with no atom moved and in its magnetic order, in LC-ωPBE, which has no exact exchange at short range and 100% at long range, on PBE."], "in_general": "CAM-B3LYP (Yanai et al., 2004) and LC-ωPBE (Vydrov and Scuseria, 2006) lack a crystal's screening. Spin–orbit coupling and zero-point motion are left out. Allowing for those, in our tests CAM-B3LYP's gaps were 1 to 3 eV too wide in semiconductors and main-group oxides, and LC-ωPBE's 4 to 5, reaching 5 and 7 with partly filled d shells. CAM-B3LYP was within about 1 eV in alkali halides and alkaline-earth fluorides. The DFT code gives the levels and the moments. Our own scripts find the band edges, taking levels between the k-mesh's points from a like hybrid of shorter range."}, "notes": ["The DFT code calculated the crystal as relaxed in r²SCAN+U, with no atom moved and in its magnetic order, in LC-ωPBE, which has no exact exchange at short range and 100% at long range, on PBE."], "structure": {"cell": {"a": 9.585, "b": 5.846, "c": 7.906, "beta": 90.02}, "sites": [["Ce", "2a", 0, 0.053, 0], ["Ce", "2a", 0.419, 0.4463, 0.2489], ["Mo", "2a", 0.5666, 0.0019, 0.0325], ["Mo", "2a", 0.8526, 0.494, 0.7816], ["O", "2a", 0.4745, 0.2686, 0.5256], ["O", "2a", 0.4811, 0.2619, 0.9672], ["O", "2a", 0.5534, 0.0662, 0.2518], ["O", "2a", 0.6733, 0.5079, 0.2438], ["O", "2a", 0.7459, 0.016, 0.4973], ["O", "2a", 0.8649, 0.4318, 0.0013], ["O", "2a", 0.9391, 0.2311, 0.2757], ["O", "2a", 0.9441, 0.2388, 0.7177], ["Cl", "2a", 0.1876, 0.4852, 0.9961], ["Cl", "2a", 0.2316, 0.0113, 0.2487]], "relaxed_in": "r²SCAN+U (U = 1 eV on Ce and 2.7 eV on Mo)", "starting_structure": "a measured one from the Crystallography Open Database"}, "values": {"band_gap_by_LC-ωPBE_in_eV": 8.56}, "notes_on_the_results": {"notes": ["Band gap (LC-ωPBE): 8.56 eV, from the top of the valence bands at the zone-boundary point k = (0.5, 0, 0) in the majority spin to the bottom of the conduction bands at Γ in the other. The least direct gap within one spin is 8.59 eV, at the zone-boundary point k = (0.5, 0, 0). r²SCAN+U's own gap is 1.29 eV, and direct. Here k is in the reciprocal axes of the conventional cell.", "Moments in LC-ωPBE: Ce1 0.95 (0.95 before), Ce2 0.95 (0.95 before) μB, with a net moment of 1.00 μB per formula unit."]}, "run_times": {"this_calculation": ["LC-ωPBE single point, with its SCF unconverged (28 atoms, 18 k-points, spin-polarised): 4.6 h on 16 vCPUs (Intel Xeon).", "LC-ωPBE single point (28 atoms, 18 k-points, spin-polarised): 4.6 h on 16 vCPUs (AMD EPYC).", "The DFT code, double-range-separated hybrid single point with band energies (28 atoms, 18 k-points, bands at 6 k-points, spin-polarised): 75 min on 16 vCPUs (Intel Xeon).", "Together these used 167 vCPU-hours."]}}